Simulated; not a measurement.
{"formula": "Bi3TeS2", "space_group": "P-3m1", "property": "Raman spectrum", "method": {"name": "harmonic modes at Γ, from force constants by displacements in r²SCAN+rVV10", "program": "The DFT code, with our own scripts for the modes and their symmetries", "known_error": "In our tests on 8 metals, half of 23 measured Raman lines were met within 2.1%, but three were 13 to 15% off."}, "notes": ["Only a few kinds of bond are examined in naming a mode's motion, so it may also stretch others.", "The lines' areas aren't calculated.", "The k-points can move a metal's low modes far: in our tests a denser mesh raised one by half in one metal, and made a large imaginary one real in another.", "The vibrations are calculated without spin–orbit coupling, which can shift them with such heavy atoms.", "The remaining notes are on the crystal's structure and ground state.", "The ground state's two gaps alone don't show whether spin–orbit coupling has inverted the bands."], "caution": "Some of these results are doubtful; see the notes after them.", "structure": {"cell": {"a": 4.193, "c": 23.684}, "sites": [["Bi", "2c", 0, 0, 0.1115], ["Bi", "2d", "1/3", "2/3", 0.2606], ["Bi", "2d", "1/3", "2/3", 0.5372], ["Te", "2c", 0, 0, 0.3375], ["S", "2d", "1/3", "2/3", 0.0561], ["S", "2d", "1/3", "2/3", 0.8127]], "relaxed_in": "r²SCAN+rVV10", "starting_structure": "a calculated one, made by putting other elements into a structure from the Materials Project or the Crystallography Open Database and relaxing it with the learned potential PET-OMat"}, "values": {"lines_allowed_by_symmetry": 12, "strongest_line_cm-1": null, "strongest_line_percent_of_area": null, "strongest_line_efficiency_1e-9_per_cm_per_sr": null, "total_efficiency_1e-9_per_cm_per_sr": null, "lines": [{"frequency_cm-1": 15, "symmetry": "Eg", "kinetic_energy_and_motion": "Bi 76%, Te 18%"}, {"frequency_cm-1": 22, "symmetry": "A1g", "kinetic_energy_and_motion": "Bi 68%, Te 23%"}, {"frequency_cm-1": 36, "symmetry": "Eg", "kinetic_energy_and_motion": "Bi 83%"}, {"frequency_cm-1": 70, "symmetry": "A1g", "kinetic_energy_and_motion": "Bi 73%, Te 19%"}, {"frequency_cm-1": 96, "symmetry": "Eg", "kinetic_energy_and_motion": "Te 47%, Bi 33%, S 20%"}, {"frequency_cm-1": 109, "symmetry": "Eg", "kinetic_energy_and_motion": "Bi 100%"}, {"frequency_cm-1": 136, "symmetry": "A1g", "kinetic_energy_and_motion": "Bi 99%"}, {"frequency_cm-1": 140, "symmetry": "Eg", "kinetic_energy_and_motion": "S 74%, Te 21%; stretches Bi–S"}, {"frequency_cm-1": 155, "symmetry": "A1g", "kinetic_energy_and_motion": "Te 57%, Bi 42%"}, {"frequency_cm-1": 217, "symmetry": "Eg", "kinetic_energy_and_motion": "S 97%; stretches Bi–S"}, {"frequency_cm-1": 232, "symmetry": "A1g", "kinetic_energy_and_motion": "S 86%; stretches Bi–S"}, {"frequency_cm-1": 240, "symmetry": "A1g", "kinetic_energy_and_motion": "S 96%; stretches Bi–S"}], "optical_modes_by_where_symmetry_allows_them": {"Raman": "6A1g + 6Eg", "infrared": "5A2u + 5Eu"}}, "ground_state": {"method": "r²SCAN+rVV10", "program": "dft", "energy_above_hull_meV_per_atom": 36, "magnetic_order": "none"}, "notes_on_the_results": {"notes": ["In r²SCAN+rVV10 the crystal has no gap, so any laser would be in resonance.", "The lowest frequency is too near zero to tell whether the crystal would distort, since for such a vibration a real one under 20 cm⁻¹ can't be told from an imaginary one.", "A separate calculation of its harmonic spectrum, by frozen waves, found no imaginary mode at its own wavevectors.", "The remaining notes are on the crystal's structure and ground state.", "The ground state's bands, in r²SCAN+rVV10, touch or overlap only slightly, and that functional can close a real gap."]}, "run_times": {"this_property": ["r²SCAN+rVV10 finite-difference Γ-point phonons with their ground state (12 atoms, 288 k-points): 12 min on 16 vCPUs (Intel Xeon)."]}}